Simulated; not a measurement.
{"film": "amorphous In–Ga–Zn oxide (In:Ga:Zn = 1:2:1)", "defect": "one added H", "series": "Added H atoms in amorphous In–Ga–Zn oxide (In:Ga:Zn = 1:2:1), from site to site", "method": "Plane-wave PAW DFT in our DFT code, at the one k-point (¼, ¼, ¼) and at the film's own fixed lattice. r²SCAN found the structures, with the middle of a smooth cutoff at 330 eV in the searches and then at 540 eV. HSE06, DD-PBE0 and HISS are single points at those structures, at 510 eV. DD-PBE0 has 1/ε∞ = 0.287 of exact exchange, by the film's calculated ε∞, and HISS is a double range-separated hybrid. An even number of electrons was relaxed without spin, and then tested for a lower magnetic state in r²SCAN, but in the hybrids only at saddles with a narrow gap. \"HSE06, relaxed\" is no single point, but has each structure converged again in HSE06. At each charge DFT relaxed starting structures about the site, and for a full shell that stayed there a learned potential proposed more. The lowest form at the site was taken, which needn't be the lowest in the cell. Where hops were searched, it then settled, step by step, into any lower minimum that it reaches with its electrons kept, either over less than 0.2 eV or, if that minimum is no hop away, by a way no higher than its lowest hop. Values are for the settled form unless they say otherwise. H was searched throughout one sphere, of radius 3.5 Å about an O, so its forms lie at different places. At +1 it's a hydroxyl. At −1 it was searched as H⁻ on metal, and separately as a hydroxyl beside two electrons that metals trap within 4.2 Å of the H, and a level takes the lower of those in each method unless it says otherwise. That second search mostly began by drawing two metals together as the O between them made way. It had no learned potential, hops or settling, so how fast its form arises is unknown, and charge 0 wasn't started from it. A hop moves an O or H by over 1.5 Å to another site, or changes what an H is bonded to. It keeps any trapped electrons at every minimum and saddle on its way, and in r²SCAN has a barrier back of at least 0.15 eV. Its barrier is r²SCAN's highest saddle over the start, with no zero-point energy or correction for images. Where it has several, those within 0.1 eV of that one were tested too, and some lower ones, as where its prefactor is large. Its rate adds the waiting time over any of them that lengthens the wait by a quarter or more in some method. An untested one may still be the slowest. A rate is along that one way, and counts no time in any minimum but the start. A hop's end may fall further. A single hop may be undone, so these aren't the activation energies of diffusion. Climbing-image nudged elastic bands (NEBs) ran towards the likeliest neighbouring minima. A saddle was sought at each hump, and any that converged was relaxed down both sides, until saddles, or NEBs with no hump, joined the two ends, or a few rounds had run. The lowest hops found are given, with each sort of end in turn. Rates are from harmonic transition-state theory with quantum modes and no thermal expansion, times Skodje and Truhlar's tunnelling factor for a parabolic barrier. A prefactor is one saddle's rate divided by exp(−barrier/kT), so it includes the zero-point energy, which the barrier leaves out. Every method's rate has r²SCAN's prefactor, in which any other mode within 15 cm⁻¹ of zero counts as 15. The modes are the whole cell's, at the lower cutoff. Structures and charges are r²SCAN's. In, Ga and Zn count as bonded to O within 2.65, 2.35 and 2.5 Å, and to H within 2.45, 2.2 and 2.25. A bond to O is broken or made if it passes that by 0.15 Å on both sides. Coordinates are in Å from the O, the vacant site, the H or the middle of two H.", "film's_making": "The film is modelled by 8 cubic, periodic and stoichiometric cells of 171 atoms, with no surface and no hydrogen of their own. A learned potential cooled each from a melt, at 10 K/ps from 1,900 to 700 K, at no pressure. r²SCAN relaxed the cells to zero pressure, though a cube keeps a shear stress of about 1 GPa, and aged them: it put a vacancy (neutral, and +2) or a proton at each O, or a hydride beside each metal atom, relaxed, undid that and relaxed again, and kept any form that was over 0.04 eV lower with no O–O or metal–metal bond. A wider search can still find lower ones. A sputtered or ALD film isn't made so, and its structure may differ.", "known_errors": "At 34 sites r²SCAN's search was repeated with twice the effort and another seed. Of their 50 lowest barriers, 37 stayed within 0.05 eV. The rest moved by a median of 24%, and three several-fold, mostly as the defect began in another form. At the full cutoff and with opposite finite differences, 12 hops' r²SCAN prefactors moved by 0.08 of a decade (root mean square; 20%), but the harmonic approximation itself wasn't tested. Converged again in cells eight times as large, in r²SCAN at the lower cutoff, 61 barriers moved by 0.10 eV (root mean square; 12% of their mean), and most where the defect rearranges the film widely. Nine more had saddles whose filled level lay over r²SCAN's conduction edge or within 0.3 eV of it, and at least four of those ionised. Even with their electrons kept at the defect, the nine fell by 25% on average (17% in HSE06 at those structures), and two by over 75%. At the same structures, 31 r²SCAN barriers differed in VASP by 0.05 eV (root mean square; 6%). Against the RPA at the same structures, 36 barriers of defects with H were on average 12% lower in r²SCAN, and 7 to 8% in HSE06 and DD-PBE0, while HISS's scattered by 12%. For 24 of bare vacancies, the root mean square difference was 5% in HSE06 and DD-PBE0, 10% in r²SCAN and 14% in HISS. ", "lab_check": "We found no measurement of single hops in a film, or of H⁻'s, so only H⁺'s long-range diffusion was tested. For H⁺ in crystalline In₂O₃, HSE06's diffusivity at 450 °C was 6 times the measured one, within our bar of 30 times, but its activation energy was 44% (0.21 eV) too high, which misses our bar of 25%. In amorphous InGaZnO₄, HSE06's diffusivity (a geometric mean of eight cells) was off from four measured ones by a factor of 12 (from the logarithms' root mean square), within the bar of 30, being about 12 times too low at 100 °C and 19 times too high at 400. Its activation energy was 54% (0.44 eV) over the slope through those four, which misses the bar of 25%, and the other methods' were 46 to 68% over. The search was widened after the first comparison, in which HSE06 had a factor of 14 and 61%. The four are from one study, by way of a later paper's figure, of films rich in H whose ratio we took to be 1:1:1, and don't lie on one line: deuterium's slope up to 200 °C is 0.89 eV, and H's from 300 °C is 1.29. In crystalline ZnO, where we set no bar as measured slopes disagree, HSE06's diffusivity at 300 °C was about 85 times two measured ones, which traps may lower. Models of films' anneals and transistors' drift that were built on like calculations have missed their tests against measurements.", "cell": {"atoms": "In18 Ga36 Zn18 O99", "side_Å": 13.03, "film's_density_g/cm³": 5.66}, "site": "cell 5, site 151, an O that was chosen at random, apart from its cell's others", "charges": [{"charge": "+1", "start": {"hydrogen_is": "a hydroxyl", "hydrogen": [{"nearest_O_Å": 0.99, "next_O_Å": 1.73, "between_those_O_Å": 2.71, "nearest_O's_metals": "Ga at 1.95 Å (5 O), Zn at 1.97 Å (4 O)", "Bader_charge_e": 0.61}]}, "search": "19 relaxations at neighbouring places, 46 NEBs and 46 saddles", "hops": [{"hop": "the proton moves to another O", "saddles_on_the_way": 1, "H_moves_Å": [1.4], "film's_change": {"furthest_move": "Ga by 0.55 Å", "move_over_0.5_Å": "1 Ga", "bonds_broken": "1 Ga–O", "bonds_made": "1 Ga–O and 1 Zn–O"}, "saddle": {"its_unstable_mode_moves_most": "H", "hydrogen": [{"nearest_O_Å": 1.182, "next_O_Å": 1.28, "between_those_O_Å": 2.45, "nearest_O's_metals": "Zn at 2.11 Å (4 O), In at 2.17 Å (6 O), In at 2.27 Å (6 O)", "Bader_charge_e": 0.61}], "atoms_within_3.5_Å_of_the_moving_H_xyz": "H 0.00 0.00 0.00; O 0.67 0.54 0.81; O -0.91 -0.56 -0.72; Zn -0.96 1.85 0.59; In 1.32 -1.24 1.87; O -0.36 -2.36 1.38; Ga -0.66 -2.69 -0.40; Zn -0.90 -0.50 -2.70; Ga -2.81 -0.66 -0.35; O 2.52 -1.63 -0.24; O -2.80 1.09 0.25; Ga 1.98 -1.19 -2.07; O 0.47 -2.55 -1.82; In 2.30 2.10 1.02; O -0.78 3.09 -0.88; O 0.92 -0.16 -3.23", "imaginary_wavenumber_cm⁻¹": 836}, "end": {"hydrogen_is": "a hydroxyl", "hydrogen": [{"nearest_O_Å": 0.968, "next_O_Å": 2.35, "between_those_O_Å": 2.92, "nearest_O's_metals": "In at 2.23 Å (6 O), In at 2.23 Å (6 O), Zn at 2.24 Å (5 O)", "Bader_charge_e": 0.57}]}, "end_over_the_start_eV": {"r²SCAN": 0.08, "HSE06": 0.07, "DD-PBE0": 0.06, "HISS": 0.08, "HSE06, relaxed": 0.07}, "barrier_eV": {"r²SCAN": 0.26, "HSE06": 0.31, "DD-PBE0": 0.33, "HISS": 0.42, "HSE06, relaxed": 0.31}, "barrier's_range_across_methods": {"eV": 0.16, "percent_of_their_mean": 49}, "repeats": [{"method": "r²SCAN in VASP 6.6.1, with its usual PAW potentials (In_d, Ga_d, Zn, O and H), at 600 eV and at the same k-point and structures. Where a filled level lies within 0.5 eV of the conduction edge, the lower of a singlet and a triplet is taken. A charged cell's PBEsol start warns of BRMIX, as it begins from neutral atoms.", "barrier_eV": 0.24}], "zero-point_change_eV": -0.14, "rates": {"100 °C": {"prefactor_THz": 390.0, "log10_of_the_rate_per_second": {"r²SCAN": 11.0, "HSE06": 10.4, "DD-PBE0": 10.1, "HISS": 8.9, "HSE06, relaxed": 10.4}, "range_in_decades": 2.2, "H's_rate_over_D's": 3.5}, "250 °C": {"prefactor_THz": 130.0, "log10_of_the_rate_per_second": {"r²SCAN": 11.6, "HSE06": 11.1, "DD-PBE0": 10.9, "HISS": 10.0, "HSE06, relaxed": 11.1}, "range_in_decades": 1.6, "H's_rate_over_D's": 2.5}, "400 °C": {"prefactor_THz": 70.0, "log10_of_the_rate_per_second": {"r²SCAN": 11.9, "HSE06": 11.5, "DD-PBE0": 11.3, "HISS": 10.7, "HSE06, relaxed": 11.5}, "range_in_decades": 1.2, "H's_rate_over_D's": 2.1}}}, {"hop": "the proton moves to another O", "saddles_on_the_way": 1, "H_moves_Å": [3.64], "film's_change": {"furthest_move": "Ga by 0.52 Å", "move_over_0.5_Å": "1 Ga", "bonds_broken": "1 Ga–O", "bonds_made": "1 Ga–O and 1 Zn–O"}, "saddle": {"its_unstable_mode_moves_most": "H", "hydrogen": [{"nearest_O_Å": 0.98, "next_O_Å": 1.92, "between_those_O_Å": 2.73, "nearest_O's_metals": "Ga at 1.88 Å (4 O), Ga at 2.04 Å (4 O)", "Bader_charge_e": 0.59}], "atoms_within_3.5_Å_of_the_moving_H_xyz": "H 0.00 0.00 0.00; O 0.59 -0.77 0.17; O -0.72 1.48 1.00; Zn -0.71 1.66 -0.91; Ga -0.36 -1.20 1.73; O -1.61 0.06 -1.57; O 1.22 1.61 -1.31; Ga 1.27 -1.48 -1.62; Ga 2.42 0.78 -0.18; O -2.12 -0.84 1.39; Ga -2.50 1.15 1.49; O 2.92 -0.81 -1.12; O 2.85 0.22 1.60; O 0.76 -0.67 -3.15; O 0.02 -0.53 3.35; O 0.75 -3.16 -1.20; In -3.34 -0.73 -0.68", "imaginary_wavenumber_cm⁻¹": 354}, "end": {"hydrogen_is": "a hydroxyl", "hydrogen": [{"nearest_O_Å": 0.979, "next_O_Å": 1.87, "between_those_O_Å": 2.78, "nearest_O's_metals": "Zn at 2.09 Å (4 O), In at 2.19 Å (5 O), In at 2.23 Å (6 O)", "Bader_charge_e": 0.58}]}, "end_over_the_start_eV": {"r²SCAN": 0.19, "HSE06": 0.17, "DD-PBE0": 0.17, "HISS": 0.18, "HSE06, relaxed": 0.18}, "barrier_eV": {"r²SCAN": 0.99, "HSE06": 1.0, "DD-PBE0": 1.01, "HISS": 1.04, "HSE06, relaxed": 1.0}, "barrier's_range_across_methods": {"eV": 0.04, "percent_of_their_mean": 4}, "zero-point_change_eV": -0.02, "rates": {"100 °C": {"prefactor_THz": 9.0, "log10_of_the_rate_per_second": {"r²SCAN": -0.5, "HSE06": -0.5, "DD-PBE0": -0.6, "HISS": -1.0, "HSE06, relaxed": -0.6}, "range_in_decades": 0.6, "H's_rate_over_D's": 1.3}, "250 °C": {"prefactor_THz": 8.9, "log10_of_the_rate_per_second": {"r²SCAN": 3.4, "HSE06": 3.3, "DD-PBE0": 3.3, "HISS": 3.0, "HSE06, relaxed": 3.3}, "range_in_decades": 0.4, "H's_rate_over_D's": 1.3}, "400 °C": {"prefactor_THz": 9.0, "log10_of_the_rate_per_second": {"r²SCAN": 5.5, "HSE06": 5.5, "DD-PBE0": 5.4, "HISS": 5.2, "HSE06, relaxed": 5.4}, "range_in_decades": 0.3, "H's_rate_over_D's": 1.3}}}, {"hop": "the proton moves to another O", "saddles_on_the_way": 1, "H_moves_Å": [2.92], "film's_change": {"furthest_move": "Zn by 0.69 Å", "move_over_0.5_Å": "1 Zn, 1 O and 1 In", "bonds_broken": "1 In–O", "bonds_made": "1 In–O and 1 Zn–O"}, "saddle": {"its_unstable_mode_moves_most": "H", "hydrogen": [{"nearest_O_Å": 1.185, "next_O_Å": 1.23, "between_those_O_Å": 2.27, "nearest_O's_metals": "Ga at 1.84 Å (5 O), Ga at 1.93 Å (5 O), Zn at 2.17 Å (5 O)", "Bader_charge_e": 0.59}], "atoms_within_3.5_Å_of_the_moving_H_xyz": "H 0.00 0.00 0.00; O -0.90 0.15 0.75; O 0.83 -0.85 -0.32; Ga -0.86 -1.70 0.20; Zn 1.58 0.56 1.08; O 1.42 2.05 -0.24; Ga -2.30 1.36 0.65; O -1.99 -1.58 -1.24; Zn 1.22 -1.44 -2.12; Zn 0.80 1.71 -2.15; Zn -1.67 -0.04 -2.39; O 0.57 1.16 2.67; Zn -0.93 -0.18 2.89; O -2.44 1.52 -1.29; O 0.13 0.19 -3.16; O -1.96 -2.04 1.73; O -1.38 2.96 0.85", "imaginary_wavenumber_cm⁻¹": 1026}, "end": {"hydrogen_is": "a hydroxyl", "hydrogen": [{"nearest_O_Å": 0.971, "next_O_Å": 1.91, "between_those_O_Å": 2.87, "nearest_O's_metals": "Ga at 1.88 Å (5 O), Ga at 1.95 Å (5 O)", "Bader_charge_e": 0.59}]}, "end_over_the_start_eV": {"r²SCAN": 0.39, "HSE06": 0.4, "DD-PBE0": 0.4, "HISS": 0.45, "HSE06, relaxed": 0.4}, "barrier_eV": {"r²SCAN": 1.04, "HSE06": 1.01, "DD-PBE0": 1.01, "HISS": 1.05, "HSE06, relaxed": 1.01}, "barrier's_range_across_methods": {"eV": 0.05, "percent_of_their_mean": 5}, "zero-point_change_eV": -0.1, "rates": {"100 °C": {"prefactor_THz": 130.0, "log10_of_the_rate_per_second": {"r²SCAN": 0.1, "HSE06": 0.5, "DD-PBE0": 0.4, "HISS": -0.1, "HSE06, relaxed": 0.5}, "range_in_decades": 0.6, "H's_rate_over_D's": 4.3}, "250 °C": {"prefactor_THz": 43.0, "log10_of_the_rate_per_second": {"r²SCAN": 3.6, "HSE06": 3.9, "DD-PBE0": 3.9, "HISS": 3.5, "HSE06, relaxed": 3.9}, "range_in_decades": 0.5, "H's_rate_over_D's": 2.7}, "400 °C": {"prefactor_THz": 25.0, "log10_of_the_rate_per_second": {"r²SCAN": 5.6, "HSE06": 5.9, "DD-PBE0": 5.8, "HISS": 5.5, "HSE06, relaxed": 5.9}, "range_in_decades": 0.4, "H's_rate_over_D's": 2.2}}}]}, {"charge": "−1", "start": {"hydrogen_is": "H on metal", "hydrogen": [{"nearest_O_Å": 2.836, "its_metals": "Ga at 1.65 Å (3 O), In at 2.07 Å (5 O)", "Bader_charge_e": -0.46}]}, "search": "43 relaxations at neighbouring places, 13 NEBs and 18 saddles", "hops": [{"hop": "from H on metal to a hydroxyl", "saddles_on_the_way": 1, "H_moves_Å": [1.96], "film's_change": {"furthest_move": "In by 0.78 Å", "move_over_0.5_Å": "1 In and 1 Zn", "bonds_broken": "1 In–O and 2 Zn–O", "bonds_made": "1 Zn–O"}, "saddle": {"its_unstable_mode_moves_most": "H", "hydrogen": [{"nearest_O_Å": 1.456, "its_metals": "Ga at 1.87 Å (3 O), In at 2.03 Å (4 O)", "Bader_charge_e": -0.1}], "atoms_within_3.5_Å_of_the_moving_H_xyz": "H 0.00 0.00 0.00; O 1.22 0.33 -0.72; Ga 0.27 -0.20 1.84; In -1.94 -0.44 -0.43; Ga 0.67 0.54 -2.43; O 1.26 1.39 1.77; O 1.43 -1.58 1.65; O -1.15 0.18 -2.45; Zn 2.24 -1.91 -0.07; O 1.21 -2.26 -1.63; In 2.67 1.60 0.03; O -2.73 1.64 -0.79; O -1.96 -2.37 -1.36", "imaginary_wavenumber_cm⁻¹": 1167}, "end": {"hydrogen_is": "a hydroxyl", "hydrogen": [{"nearest_O_Å": 0.975, "next_O_Å": 2.34, "between_those_O_Å": 2.74, "nearest_O's_metals": "Ga at 1.85 Å (4 O), In at 2.10 Å (5 O)", "Bader_charge_e": 0.53}], "trapped_electrons": {"of_the_highest_filled_level": "In with 4 O has 19% (and gains 0.66 e), Ga with 3 O has 15% (and gains 0.54 e)", "closest_of_those_metals": "In–Ga at 2.81 Å, against 3.41 in the perfect film"}}, "end_over_the_start_eV": {"r²SCAN": 0.2, "HSE06": 0.1, "DD-PBE0": 0.14, "HISS": 0.27, "HSE06, relaxed": 0.11}, "barrier_eV": {"r²SCAN": 1.09, "HSE06": 1.09, "DD-PBE0": 1.14, "HISS": 1.31, "HSE06, relaxed": 1.1}, "barrier's_range_across_methods": {"eV": 0.22, "percent_of_their_mean": 19}, "repeats": [{"method": "r²SCAN in VASP 6.6.1, with its usual PAW potentials (In_d, Ga_d, Zn, O and H), at 600 eV and at the same k-point and structures. Where a filled level lies within 0.5 eV of the conduction edge, the lower of a singlet and a triplet is taken. A charged cell's PBEsol start warns of BRMIX, as it begins from neutral atoms.", "barrier_eV": 1.05}], "zero-point_change_eV": -0.06, "rates": {"100 °C": {"prefactor_THz": 96.0, "log10_of_the_rate_per_second": {"r²SCAN": -0.7, "HSE06": -0.7, "DD-PBE0": -1.4, "HISS": -3.7, "HSE06, relaxed": -0.9}, "range_in_decades": 3.0, "H's_rate_over_D's": 3.0}, "250 °C": {"prefactor_THz": 40.0, "log10_of_the_rate_per_second": {"r²SCAN": 3.1, "HSE06": 3.1, "DD-PBE0": 2.6, "HISS": 1.0, "HSE06, relaxed": 3.0}, "range_in_decades": 2.1, "H's_rate_over_D's": 2.0}, "400 °C": {"prefactor_THz": 28.0, "log10_of_the_rate_per_second": {"r²SCAN": 5.3, "HSE06": 5.3, "DD-PBE0": 4.9, "HISS": 3.7, "HSE06, relaxed": 5.2}, "range_in_decades": 1.6, "H's_rate_over_D's": 1.7}}}]}], "note_on_the_runs": "A run of rough relaxations has up to four, with the time of all and the steps of the longest.", "run_times": ["rough r²SCAN relaxations of a search, in our DFT code, 17 runs (172 atoms): 143 to 524 s each on 8 vCPUs (AMD EPYC).", "rough r²SCAN bands, with their saddles and descents, in our DFT code, 59 runs (172 atoms): 103 to 3,181 s each on 8 vCPUs (AMD EPYC, Intel Xeon).", "r²SCAN saddle search and single point, in our DFT code, 4 runs (172 atoms): 299 to 444 s each on 8 vCPUs (AMD EPYC, Intel Xeon).", "single points in HSE06, DD-PBE0, HISS, with the search for lower states, in our DFT code, 8 runs (172 atoms): 41 to 58 s each on one H200.", "HSE06 saddle search and single point, in our DFT code, 4 runs (172 atoms): 25 to 33 s each on one H200.", "r²SCAN relaxation and single point, in our DFT code, 4 runs (172 atoms): 222 to 325 s each on 8 vCPUs (AMD EPYC).", "HSE06 relaxation and single point, in our DFT code, 4 runs (172 atoms): 23 to 32 s each on one H200.", "the whole cell's rough r²SCAN force constants, by finite differences, in our DFT code, 6 runs (172 atoms): 159 to 225 s each on one H200."]}